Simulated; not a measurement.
{"formula": "HfTiNbZn", "space_group": "P4mm", "property": "magnetic moments under pressure", "method": {"name": "r²SCAN, from cells of slightly less and more volume with the shape and atoms relaxed, at 0 K", "program": "dft", "known_error": "In our tests of r²SCAN on three strongly magnetic metals, the net moment's fall with pressure was within 12% of the measured one in two of them, but three times too small in YFe₂, and in 29 crystals whose d ln m/d ln V was 1 or more, another meta-GGA found no magnetic order in half, and typically differed by a factor of two in the rest."}, "notes": ["The values leave out spin–orbit coupling."], "caution": "The crystal's structure or ground state is in some doubt; see the notes after the results.", "structure": {"cell": {"a": 3.332, "c": 6.429}, "sites": [["Hf", "1a", 0, 0, 0], ["Ti", "1a", 0, 0, 0.5008], ["Nb", "1b", 0.5, 0.5, 0.2667], ["Zn", "1b", 0.5, 0.5, 0.7335]], "relaxed_in": "r²SCAN", "starting_structure": "a calculated one from the Alexandria database"}, "values": {"log_moment_slope_with_log_volume": 7.88, "hydrostatic_bulk_modulus_GPa": 109}, "ground_state": {"method": "r²SCAN", "program": "dft", "energy_above_hull_meV_per_atom": 61, "magnetic_order": "antiferromagnetic"}, "notes_on_the_results": {"notes": ["With 2% less and more volume (steps of 0.02 in ln V), and the shape and atoms relaxed, in the same magnetic order, the pressure changes by +2.28 and −2.09 GPa, which is a bulk modulus of 109 GPa. Each 1% of volume changes a by 0.30% and c by 0.40%.", "The integral of the spin density's size, which is 0.36 μB per atom, changes by −16.34% when squeezed and by +15.20% when stretched, so d ln m/d ln V is 7.88.", "The remaining notes are on the crystal's structure and ground state.", "Only some starts reach its moments, and DFT often gives such a metal moments that the real one lacks, so this one's may not be real."]}, "run_times": {"this_property": ["r²SCAN relaxation in a fixed cell, 7 runs (8 atoms, 800 k-points, spin-polarised): from 30 s (2 steps) to 57 s (4 steps) on 16 vCPUs (AMD EPYC), summing to 4.7 min."]}}